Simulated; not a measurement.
{"formula": "BaNd2ZnS5", "space_group": "I4/mcm", "property": "band gap", "method": {"name": "HSE06, without phonons or spin–orbit coupling", "program": "our DFT code", "known_error": "In our tests on six semiconductors with 4f electrons in the core, HSE06's gap was narrower than the measured one, mostly an edge of absorption, by 0.35 eV on average and by up to 0.6."}, "notes": ["Real 4f levels can lie within the gap, and absorb light below it.", "Coordinates of k are in the reciprocal axes of the conventional cell.", "The remaining notes are on the crystal's structure and ground state.", "Nd is calculated as trivalent, with its 4f electrons held in the core, so their moment and levels are left out. Its PAW file is pslibrary's, regenerated with an added f projector that was set by agreement with VASP."], "values": {"band_gap_eV": 2.07, "gap_type": "direct", "valence_top_at": "zone-boundary point k = (0, 0, 1)", "conduction_bottom_at": "zone-boundary point k = (0, 0, 1)", "least_direct_gap_eV": 2.07}, "structure": {"cell": {"a": 7.895, "c": 13.629}, "sites": [["Ba", "4a", 0, 0, 0.25], ["Nd", "8h", 0.1621, 0.6621, 0], ["Zn", "4b", 0, 0.5, 0.25], ["S", "4c", 0, 0, 0], ["S", "16l", 0.1488, 0.6488, 0.3655]], "relaxed_in": "r²SCAN", "starting_structure": "a measured one from the Crystallography Open Database"}, "ground_state": {"method": "r²SCAN", "program": "our DFT code", "energy_above_hull_meV_per_atom": 14, "band_gap_eV": 1.55, "magnetic_order_without_4f_moments": "none"}, "run_times": {"this_property": ["Our DFT code, HSE06 single point with band energies (18 atoms, 3×3×3 k-mesh, bands at 4 k-points): 2.3 min on 16 vCPUs (AMD EPYC)."]}}